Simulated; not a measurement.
{"formula": "VO2", "space_group": "P4_2/mnm", "property": "Raman spectrum", "method": {"name": "harmonic modes at Γ, from force constants by displacements in r²SCAN+U", "program": "The DFT code, with our own scripts for the modes and their symmetries", "known_error": "In our tests on 11 magnets with a gap, ten of them with a U, half of 62 measured Raman lines were met within 1.2%, and nine in ten within 3.8%; none of those crystals had an imaginary mode at Γ."}, "notes": ["Scattering by magnons is left out.", "The remaining notes are on the crystal's structure and ground state.", "A measured crystal that otherwise matches it is reported with a distortion to a lower symmetry, which the calculated one lacks.", "r²SCAN+U can choose the wrong magnetic order, or give one to a crystal that really has none.", "A U can give moments to a compound with one d electron that really has none, as it does the metal SrVO₃, and VO₂, whose ions really pair."], "caution": "Some of these results are doubtful; see the notes after them.", "values": {"lines_allowed_by_symmetry": 4, "strongest_line_cm-1": null, "strongest_line_percent_of_area": null, "strongest_line_efficiency_1e-9_per_cm_per_sr": null, "total_efficiency_1e-9_per_cm_per_sr": null, "lines": [{"frequency_cm-1": 162, "symmetry": "B1g", "kinetic_energy_and_motion": "O 100%"}, {"frequency_cm-1": 471, "symmetry": "Eg", "kinetic_energy_and_motion": "O 100%"}, {"frequency_cm-1": 524, "symmetry": "A1g", "kinetic_energy_and_motion": "O 100%; stretches V–O"}, {"frequency_cm-1": 816, "symmetry": "B2g", "kinetic_energy_and_motion": "O 100%; stretches V–O"}], "optical_modes_by_where_symmetry_allows_them": {"Raman": "A1g + B1g + B2g + Eg", "infrared": "A2u + 3Eu", "neither Raman nor infrared": "A2g + 2B1u"}}, "structure": {"cell": {"a": 4.44, "c": 2.991}, "sites": [["V", "2a", 0, 0, 0], ["O", "4f", 0.2982, 0.2982, 0]], "relaxed_in": "r²SCAN+U (U = 1 eV on V)", "starting_structure": "a calculated one from the Materials Project"}, "ground_state": {"method": "r²SCAN+U", "program": "dft", "energy_above_hull_meV_per_atom": 0, "magnetic_order": "ferromagnetic"}, "notes_on_the_results": {"notes": ["The lines' areas aren't calculated. The DFT code gives a magnet's only in a GGA, and in PBEsol without a U this one has no gap, or almost none.", "An imaginary frequency means that in r²SCAN+U the crystal would distort along that vibration. Moving the atoms along the vibration at 177i cm⁻¹ would lower the space group to Amm2 or Pmn2_1, or further, depending on how its components are combined.", "An imaginary mode, Eu at 177i cm⁻¹, isn't Raman-active, and so isn't among the lines.", "Its harmonic spectrum, by frozen waves, has a mode of 177i cm⁻¹ at Γ, so the crystal may distort at 0 K, and all of this is for the undistorted structure."]}, "run_times": {"this_property": ["r²SCAN+U finite-difference Γ-point phonons with their ground state (6 atoms, 648 k-points, spin-polarised): 94 s on 16 vCPUs (AMD EPYC).", "PBEsol single point (6 atoms, 144 k-points, spin-polarised): 3 s on 4 vCPUs (AMD EPYC).", "Together these used 25 vCPU-minutes."]}}